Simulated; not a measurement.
{"material": "amorphous SiO₂/largely crystalline HfO₂ with an oxide layer of 50% Tl and 50% Y", "family": "dipole layers between amorphous silica and largely crystalline hafnia", "design": {"dopant": "Y", "codopant": "Tl", "share": 50}, "added_cations_1e14_per_cm2": {"Tl": 3.63, "Y": 3.63}, "method": "Learned potentials made this structure. NEP89 quenched the two films, and PET-MAD relaxed them, and then, with every mass set to 25 u, melted the middle of the stack at 5000 K, held it at 3200 K for 4.5 ps, cooled it to 1400 K in 9 ps and then to 100 K, and relaxed it. r²SCAN in our DFT code at 500 eV (PAW, Γ point, dipole correction) then relaxed it for up to 12 steps, towards 0.12 eV/Å. Atoms tagged 0 stayed where the potentials put them, and those tagged 2 moved as one body. The undoped stacks' and crystalline oxides' values were calculated beforehand in our DFT code, with the same PAW files. A threshold shift is the vacuum step of a blank, which is the same stack with a layer of HfO₂, less this stack's.", "check_against_measurements": {"summary": "This method missed its check against measured shifts twice. At first, against the stack with no layer, only three of La, Al, Y, Mg and Sc had the right sign, where four were asked. The blank was brought in after that, and Ti, Ta, Sr and three lanthanides were tried, the last with Y standing in for them in the melt. Differences between layers were then 0.32 V off (root mean square), where 0.25 was allowed and predicting no change gives 0.44. Against the blank, ten of the 11 shifts were too negative, and two of the three measured as positive weren't reproduced. The most negative shift was about twice the largest reported for it, and for the four new elements with negative measured shifts, differences were no better than predicting none. So the check supports a large change's direction, and not its size. Most measured doses are unknown, and two values are inferred from abstracts. The other elements, and the gap, thickness and energy, are unchecked.", "properties": {"threshold shift": {"bar": "missed, with differences between layers 0.32 V off, where 0.25 was allowed and predicting no change gives 0.44, and two of three measured positive shifts not reproduced", "least_change_taken_as_resolved": "0.75 V"}}}, "limits": "There is no silicon channel, gate metal or fixed charge, and the layer was put at the interface by hand. The potentials have no explicit long-range electrostatics. PET-MAD's energies favour large dipoles more than r²SCAN's do, so it probably exaggerates differences between layers. The slab's free faces can set its gap. The melt's height is fixed by an assumed volume for each oxide, which the added thickness mostly repeats.", "zero_of_the_shifts": "The blank only adds HfO₂ to HfO₂, which should shift nothing, yet its vacuum step lies 0.26 ± 0.05 V from that of the stack with no layer, for an unknown cause. So the zero of these shifts is unsure by about that much, and those from the blank were mostly more negative than the measured ones.", "cells": 124, "threshold_shift_V": {"mean": -0.823, "standard_error": 0.08}, "added_thickness_angstrom": {"mean": 2.62, "standard_error": 0.027}, "slab_gap_r2SCAN_plus_HSE06_opening_eV": {"mean": 4.16, "standard_error": 0.059}, "energy_per_cation_from_crystalline_oxide_eV": {"mean": -0.348, "standard_error": 0.031}, "single_cells_shifts_V": [0.28, -2.37, -0.68, -0.68, -1.56, 0.11, -0.91, -1.97, -1.97, -0.98, -0.48, -1.54, -1.04, -0.51, -1.84, -0.59, -1.34, -0.48, -0.99, -1.17, 0.03, -1.06, -0.95, 0.16, -0.85, -1.78, 0.04, -3.31, -0.35, 0.05, 0.16, -0.76, -0.96, -0.96, -1.74, -0.84, -0.08, -2.98, 0.6, -0.27, -0.52, -0.49, 0.24, 0.33, -1.01, 0.46, -0.62, -0.61, -2.54, -1.56, -0.21, 0.64, -0.63, -0.89, -1.7, -1.42, -0.47, 0.27, 0.05, 0.25, 0.13, -0.93, -0.79, 0.45, -1.01, -0.8, -0.18, -1.89, 0.35, 0.81, 0.37, -1.11, -1.44, -1.07, -2.18, -1.44, -1.11, 0.35, -0.73, -3.19, -1.62, -1.41, -1.12, -1.26, -0.67, -0.88, -0.23, 0.5, -0.27, -1.3, 0.35, 0.29, -0.77, -2.44, -0.64, -0.48, -1.51, -0.93, 0.12, -0.36, 0.1, -0.14, -1.65, -2.94, -1.5, -2.13, -1.22, -1.59, -1.49, -1.3, -1.0, -1.65, -0.39, -2.74, -0.69, 0.64, -1.82, -1.07, 0.61, -1.65, -0.67, 0.19, -0.05, -0.85], "report": "Means over 124 cells, each ± its standard error. Learned potentials melted, quenched and relaxed them, and r²SCAN relaxed their middles further.\nLeft out: 4 because an atom of the melt reached an outer face.\nThreshold shift from the blank: −0.82 ± 0.08 V. Single cells scatter by 0.89 V, with quartiles of −1.42, −0.82 and −0.13 V.\nThat is a dipole of −0.30 ± 0.03 D for each added cation, counted positive where the hafnia's side is positive.\nFrom the stack with no layer, the shift would be −0.56 ± 0.08 V. The check against measurements didn't settle which zero is better.\nFormal ionic charges on the same atoms, with no electronic screening, would give −2.15 ± 0.35 V from the blank.\nIn 4 of the cells, HSE06 at fixed atoms moves the shift by −0.04 ± 0.02 V. That isn't included.\nNo measured shift was compared for Tl.\nMeasured with Y alone, in other stacks: −0.14 V for 0.1 nm of its oxide, and −0.22 V for 0.7 nm (Zheng et al., IEEE Transactions on Electron Devices, 2022).\nTl: effective coordination number 3.8, with Tl–O bonds of 2.67 Å. Of its oxygens, 57% also bind Si and 49% Hf. Its depths have a standard deviation of 2.1 Å.\nY: effective coordination number 5.1, with Y–O bonds of 2.25 Å. Of its oxygens, 41% also bind Si and 63% Hf. Its depths have a standard deviation of 2.0 Å.\nAgainst the stack with no layer, Si–O–Si bridges change by −0.7 ± 0.2 a cell, and oxygens on just one Si by +1.5 ± 0.4. Against the blank, whose HfO₂ itself opens about two bridges, they change by +1.3 ± 0.2 and −2.5 ± 0.3.\nThickness added to the stack with no layer: +2.62 ± 0.03 Å. The melt was held 2.64 Å taller, by an assumed 36.4 Å³ for each added cation with its oxygen, so this thickness mostly repeats an input.\nGap of the whole slab: 4.16 ± 0.06 eV, against 5.09 in the blank. It is r²SCAN's mean of 3.45 eV, plus the 0.71 eV that HSE06 adds in 4 of the cells.\nIn r²SCAN the highest filled state lies 72% on O, 23% on Tl, with 18% in the two unmelted outer layers. In r²SCAN the lowest empty state lies 39% on O, 36% on Tl, 17% on Hf, with 24% in the two unmelted outer layers. A state's shares are as our DFT code divides it among the atoms, and another division would give other shares.\nEnergy to take in a cation from Tl₂O (space group 166, at its PBEsol structure) and Y₂O₃ (space group 206, relaxed in r²SCAN in VASP): −0.35 ± 0.03 eV. It includes what the fast quench leaves in the glass.\nr²SCAN's root mean square force on the melted atoms was 0.21 eV/Å before it relaxed them. The largest force left in a cell has a median of 0.11 eV/Å, and is at most 1.51.", "run_times": ["melt and quench of 2 cells with the learned potential PET-MAD, 64 runs (160 atoms): 2,143 to 5,660 s each on 4 vCPUs (AMD EPYC, Intel Xeon).", "r²SCAN relaxation in our DFT code, 124 runs (160 atoms): 97 to 1,588 s each on 16 vCPUs (AMD EPYC, Intel Xeon).", "HSE06 single point in our DFT code, 4 runs (160 atoms): 531 to 1,010 s each on 16 vCPUs (AMD EPYC, Intel Xeon)."]}